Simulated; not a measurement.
{"material": "amorphous SiO₂/largely crystalline HfO₂ with an oxide layer of 75% Al and 25% La", "family": "dipole layers between amorphous silica and largely crystalline hafnia", "design": {"dopant": "Al", "codopant": "La", "share": 25}, "added_cations_1e14_per_cm2": {"Al": 5.44, "La": 1.81}, "method": "Learned potentials made this structure. NEP89 quenched the two films, and PET-MAD relaxed them, and then, with every mass set to 25 u, melted the middle of the stack at 5000 K, held it at 3200 K for 4.5 ps, cooled it to 1400 K in 9 ps and then to 100 K, and relaxed it. r²SCAN at 500 eV (PAW, Γ point, dipole correction) then relaxed it for up to 12 steps, towards 0.12 eV/Å. Atoms tagged 0 stayed where the potentials put them, and those tagged 2 moved as one body. The undoped stacks' and crystalline oxides' values were calculated beforehand in the DFT code, with the same PAW files. A threshold shift is the vacuum step of a blank, which is the same stack with a layer of HfO₂, less this stack's.", "check_against_measurements": "This method missed its check: for six elements, differences between mean shifts were 0.32 V off, where 0.25 was allowed and predicting no change gives 0.44. That supports a large change's direction, and not its size. The other quantities are unchecked. Measured with Al alone, in other stacks: +40 mV for each 10¹⁴/cm² (Suarez-Segovia et al., IEEE Electron Device Letters), and +0.12 V for 0.56 nm of its oxide (Zheng et al., IEEE Transactions on Electron Devices, 2022).", "limits": "There is no silicon channel, gate metal or fixed charge, and the layer was put at the interface by hand. The potentials have no explicit long-range electrostatics. PET-MAD's energies favour large dipoles more than r²SCAN's do, so it probably exaggerates differences between layers. The slab's free faces can set its gap. The melt's height is fixed by an assumed volume for each oxide, which the added thickness mostly repeats.", "note": "This is one small glass. Its step scatters from glass to glass by 0.6 to 1.2 V, depending on the layer, so only the mean of many is a prediction. A state's shares are as the DFT code divides it among the atoms, and another division would give other shares.", "zero_of_the_shifts": "The blank only adds HfO₂ to HfO₂, which should shift nothing, yet its vacuum step lies 0.26 ± 0.05 V from that of the stack with no layer, for an unknown cause. So the zero of these shifts is unsure by about that much, and those from the blank were mostly more negative than the measured ones. This layer's mean shift is negative from the blank and positive from the stack with no layer, so the calculation doesn't show which way it moves a threshold.", "threshold_shift_of_all_cells_V": {"mean": -0.22, "standard_error": 0.081, "cells": 126, "mean_from_the_stack_with_no_layer": 0.052}, "r2SCAN": {"vacuum_step_hafnia_less_silica_eV": -1.851, "slab_gap_eV": 3.497, "highest_filled_state_shares": {"Si": 0.0, "O": 0.91, "Hf": 0.04, "Al": 0.01, "La": 0.04}, "lowest_empty_state_shares": {"Si": 0.0, "O": 0.4, "Hf": 0.59, "Al": 0.01, "La": 0.01}, "threshold_shift_V": 0.478, "largest_force_left_eV_per_angstrom": 0.053, "dopants": {"Al": {"effective_coordination_number": 4.01, "oxygen_bond_angstrom": 1.789, "share_of_its_oxygens_on_Si": 0.19, "share_of_its_oxygens_on_Hf": 0.76}, "La": {"effective_coordination_number": 6.06, "oxygen_bond_angstrom": 2.481, "share_of_its_oxygens_on_Si": 0.14, "share_of_its_oxygens_on_Hf": 0.86}}, "Si_O_Si_bridges": 44, "oxygens_on_one_Si": 8, "O_O_bonds": 0}, "structure_from_the_learned_potentials": {"cell_angstrom": [10.5, 10.5, 29.0], "elements": "Si Si Si O Si O Si O O O O Si Si Si Si O O Si O Si Si O O Si O Si O O Si O O Si O Si O Si Si O Si Si Si O O O O O O O O Si O O O O Si O O O O O O O O O O O O O O O O O O Hf Hf O O O O O O O O O Hf O O O O O O O O Hf O O O Hf O Hf O O Hf O Hf Hf Hf O O O Hf O O Hf Hf O O Hf O O Hf Hf O O O Hf Hf O O Hf Hf O Hf O O O O Hf Hf O O Hf O O Al La O Al O O O Al O Al O O Al O O Al O O O La", "tags": "10111100011101110101110110100110100001000111000001010100100100000101011121111211211122212221211122121122112222222211222211212111121121211212122111111111111111111111", "positions_angstrom": [[3.018, 6.269, 11.586], [4.583, 10.281, 6.279], [6.026, 6.947, 11.355], [0.513, 0.604, 11.468], [7.63, 8.78, 13.03], [8.486, 3.829, 10.186], [7.96, 3.932, 8.665], [3.571, 0.845, 5.521], [2.392, 4.998, 7.783], [4.407, 10.422, 13.747], [5.808, 6.929, 9.773], [8.78, 6.342, 11.949], [2.43, 1.911, 6.038], [3.729, 0.521, 12.428], [5.243, 2.269, 10.664], [4.733, 0.814, 11.193], [4.439, 0.126, 7.882], [3.426, 3.493, 12.621], [9.932, 1.533, 7.537], [9.744, 3.724, 13.218], [8.334, 2.365, 10.876], [4.591, 6.599, 12.041], [4.771, 2.489, 9.06], [1.551, 10.25, 10.631], [6.783, 2.09, 10.89], [3.667, 1.329, 8.684], [3.044, 6.411, 9.959], [2.744, 3.464, 5.61], [8.448, 7.494, 6.836], [6.628, 8.41, 11.773], [2.92, 1.922, 12.626], [3.612, 7.319, 6.566], [0.472, 2.759, 13.559], [7.721, 10.218, 6.098], [0.664, 5.128, 5.917], [2.115, 6.365, 8.615], [6.062, 6.389, 8.305], [8.923, 4.183, 14.524], [2.249, 4.91, 6.158], [8.604, 1.15, 8.391], [9.87, 1.815, 5.934], [4.719, 3.454, 11.609], [0.756, 8.999, 9.885], [9.303, 7.292, 10.739], [9.361, 3.34, 5.596], [0.924, 1.578, 5.469], [7.606, 2.42, 8.206], [9.434, 7.773, 8.114], [8.337, 8.736, 5.795], [10.27, 7.705, 9.506], [4.711, 6.505, 7.444], [4.97, 8.414, 16.453], [7.852, 10.403, 7.71], [8.566, 10.066, 12.928], [9.651, 4.77, 6.34], [9.295, 4.494, 7.912], [0.649, 6.392, 9.234], [6.132, 10.405, 5.752], [3.072, 6.178, 5.51], [9.765, 5.102, 12.307], [4.128, 8.732, 5.98], [7.008, 7.414, 7.53], [8.808, 6.131, 6.006], [6.715, 4.896, 8.294], [2.352, 7.602, 7.576], [8.601, 7.392, 13.215], [8.712, 0.802, 5.354], [2.702, 9.788, 11.88], [2.51, 1.845, 7.665], [8.949, 1.146, 9.97], [7.227, 5.876, 11.694], [2.606, 0.598, 9.732], [8.661, 1.704, 23.572], [2.936, 7.145, 19.547], [0.391, 10.379, 19.361], [1.063, 9.922, 13.93], [7.436, 1.676, 19.838], [8.631, 3.455, 21.618], [9.872, 6.763, 17.725], [6.811, 3.824, 18.932], [0.976, 8.69, 23.646], [7.463, 8.651, 19.802], [2.414, 7.455, 17.515], [4.36, 5.565, 19.52], [4.786, 5.193, 22.102], [8.665, 8.697, 23.582], [8.628, 10.444, 21.626], [7.628, 8.967, 16.874], [5.905, 3.446, 21.806], [3.415, 1.697, 23.584], [8.634, 6.955, 21.617], [4.477, 1.762, 19.977], [0.661, 6.949, 21.817], [8.751, 3.254, 19.494], [5.986, 10.467, 18.857], [9.417, 5.176, 19.995], [3.417, 8.688, 23.572], [7.375, 6.946, 23.198], [2.032, 1.169, 19.135], [10.041, 5.201, 22.104], [6.882, 1.772, 16.736], [4.466, 3.43, 17.625], [7.37, 3.45, 23.198], [3.382, 6.926, 21.624], [5.747, 5.116, 17.804], [3.734, 10.384, 19.415], [10.041, 8.696, 22.115], [3.376, 10.45, 21.628], [3.376, 3.437, 21.619], [3.415, 5.184, 23.578], [10.042, 1.698, 22.111], [0.974, 1.699, 23.641], [0.972, 5.199, 23.636], [7.373, 10.448, 23.206], [6.198, 8.596, 18.134], [4.302, 5.766, 16.415], [0.653, 3.448, 21.82], [2.126, 10.444, 23.216], [6.226, 8.694, 23.63], [0.654, 10.446, 21.832], [8.29, 3.009, 16.076], [3.114, 4.072, 15.978], [6.22, 5.197, 23.628], [2.583, 4.736, 12.005], [8.662, 5.205, 23.569], [8.81, 7.076, 19.445], [5.925, 2.004, 18.429], [1.579, 5.272, 16.198], [7.054, 4.661, 16.348], [2.125, 6.94, 23.209], [9.298, 10.104, 16.499], [2.108, 9.082, 19.64], [4.784, 1.698, 22.108], [10.084, 8.567, 20.047], [6.222, 1.703, 23.631], [10.133, 1.752, 20.064], [7.013, 6.681, 18.26], [4.793, 8.692, 22.106], [10.251, 0.739, 13.33], [5.9, 10.447, 21.822], [9.409, 3.248, 17.63], [2.125, 3.444, 23.207], [5.907, 6.943, 21.808], [3.354, 8.14, 14.599], [2.149, 8.68, 13.356], [8.378, 6.886, 15.737], [8.89, 2.502, 12.376], [7.738, 10.425, 19.849], [3.747, 3.824, 14.156], [3.715, 0.212, 17.457], [0.714, 10.415, 17.306], [2.145, 0.938, 17.276], [1.619, 5.632, 19.138], [3.552, 7.351, 16.195], [4.595, 8.472, 19.728], [6.618, 8.667, 14.311], [4.961, 9.077, 14.738], [9.24, 1.197, 15.246], [9.792, 8.517, 15.539], [1.039, 6.242, 17.538], [2.008, 7.272, 12.338], [2.105, 2.556, 16.739], [9.013, 10.44, 18.553], [2.65, 3.484, 19.351]]}, "structure_after_r2SCAN": {"cell_angstrom": [10.5, 10.5, 29.0], "elements": "Si Si Si O Si O Si O O O O Si Si Si Si O O Si O Si Si O O Si O Si O O Si O O Si O Si O Si Si O Si Si Si O O O O O O O O Si O O O O Si O O O O O O O O O O O O O O O O O O Hf Hf O O O O O O O O O Hf O O O O O O O O Hf O O O Hf O Hf O O Hf O Hf Hf Hf O O O Hf O O Hf Hf O O Hf O O Hf Hf O O O Hf Hf O O Hf Hf O Hf O O O O Hf Hf O O Hf O O Al La O Al O O O Al O Al O O Al O O Al O O O La", "tags": "10111100011101110101110110100110100001000111000001010100100100000101011121111211211122212221211122121122112222222211222211212111121121211212122111111111111111111111", "positions_angstrom": [[3.021, 6.268, 11.585], [4.583, 10.281, 6.279], [6.026, 6.946, 11.354], [0.509, 0.615, 11.464], [7.62, 8.793, 13.024], [8.475, 3.831, 10.189], [7.96, 3.932, 8.665], [3.571, 0.845, 5.521], [2.392, 4.998, 7.783], [4.429, 10.457, 13.732], [5.812, 6.931, 9.774], [8.781, 6.355, 11.952], [2.43, 1.911, 6.038], [3.725, 0.535, 12.418], [5.242, 2.272, 10.663], [4.721, 0.818, 11.177], [4.439, 0.126, 7.882], [3.433, 3.499, 12.632], [9.932, 1.533, 7.537], [9.733, 3.741, 13.209], [8.329, 2.367, 10.873], [4.594, 6.589, 12.042], [4.771, 2.489, 9.06], [1.546, 10.258, 10.626], [6.779, 2.087, 10.902], [3.667, 1.329, 8.684], [3.044, 6.406, 9.959], [2.744, 3.464, 5.61], [8.448, 7.494, 6.836], [6.621, 8.413, 11.772], [2.921, 1.934, 12.629], [3.612, 7.319, 6.566], [0.467, 2.784, 13.554], [7.721, 10.218, 6.098], [0.664, 5.128, 5.917], [2.115, 6.365, 8.615], [6.062, 6.389, 8.305], [8.889, 4.212, 14.498], [2.249, 4.91, 6.158], [8.604, 1.15, 8.391], [9.87, 1.815, 5.934], [4.728, 3.453, 11.625], [0.753, 9.001, 9.886], [9.298, 7.3, 10.738], [9.361, 3.34, 5.596], [0.924, 1.578, 5.469], [7.606, 2.42, 8.206], [9.434, 7.773, 8.114], [8.337, 8.736, 5.795], [10.269, 7.707, 9.504], [4.711, 6.505, 7.444], [4.927, 8.517, 16.454], [7.852, 10.403, 7.71], [8.547, 10.085, 12.923], [9.651, 4.77, 6.34], [9.295, 4.494, 7.912], [0.648, 6.392, 9.235], [6.132, 10.405, 5.752], [3.072, 6.178, 5.51], [9.77, 5.117, 12.299], [4.128, 8.732, 5.98], [7.008, 7.414, 7.53], [8.808, 6.131, 6.006], [6.715, 4.896, 8.294], [2.352, 7.602, 7.576], [8.599, 7.414, 13.217], [8.712, 0.802, 5.354], [2.7, 9.801, 11.873], [2.51, 1.845, 7.665], [8.94, 1.146, 9.971], [7.229, 5.883, 11.705], [2.598, 0.604, 9.728], [8.605, 1.818, 23.575], [2.892, 7.256, 19.554], [0.343, 10.494, 19.37], [1.048, 9.933, 13.906], [7.394, 1.776, 19.831], [8.575, 3.569, 21.62], [9.838, 6.858, 17.723], [6.768, 3.922, 18.943], [0.921, 8.804, 23.648], [7.414, 8.757, 19.805], [2.385, 7.588, 17.517], [4.321, 5.66, 19.552], [4.73, 5.306, 22.104], [8.609, 8.81, 23.584], [8.572, 10.558, 21.628], [7.589, 9.075, 16.864], [5.85, 3.56, 21.808], [3.36, 1.811, 23.587], [8.578, 7.068, 21.619], [4.439, 1.873, 19.978], [0.605, 7.063, 21.819], [8.698, 3.36, 19.492], [5.949, 10.571, 18.851], [9.374, 5.283, 19.998], [3.361, 8.802, 23.575], [7.319, 7.06, 23.201], [1.988, 1.274, 19.159], [9.985, 5.314, 22.106], [6.817, 1.869, 16.71], [4.451, 3.542, 17.61], [7.314, 3.564, 23.201], [3.326, 7.04, 21.627], [5.736, 5.214, 17.808], [3.685, 10.497, 19.414], [9.985, 8.809, 22.118], [3.32, 10.563, 21.63], [3.321, 3.551, 21.621], [3.359, 5.297, 23.581], [9.986, 1.812, 22.113], [0.918, 1.812, 23.643], [0.916, 5.312, 23.639], [7.317, 10.562, 23.209], [6.161, 8.706, 18.131], [4.288, 5.873, 16.425], [0.598, 3.562, 21.822], [2.07, 10.558, 23.218], [6.17, 8.807, 23.632], [0.599, 10.559, 21.835], [8.245, 3.074, 16.056], [3.096, 4.192, 15.97], [6.164, 5.311, 23.63], [2.587, 4.736, 12.011], [8.606, 5.318, 23.571], [8.771, 7.182, 19.445], [5.882, 2.101, 18.414], [1.599, 5.454, 16.142], [7.052, 4.775, 16.358], [2.069, 7.054, 23.211], [9.269, 10.194, 16.504], [2.068, 9.188, 19.664], [4.729, 1.811, 22.11], [10.04, 8.669, 20.048], [6.167, 1.817, 23.634], [10.084, 1.872, 20.066], [6.983, 6.79, 18.259], [4.737, 8.806, 22.108], [10.24, 0.756, 13.323], [5.844, 10.561, 21.824], [9.341, 3.328, 17.622], [2.069, 3.558, 23.209], [5.851, 7.056, 21.81], [3.353, 8.185, 14.573], [2.141, 8.697, 13.334], [8.336, 6.969, 15.737], [8.887, 2.515, 12.371], [7.694, 10.528, 19.845], [3.753, 3.832, 14.174], [3.672, 0.382, 17.467], [0.681, 10.556, 17.313], [2.092, 1.097, 17.302], [1.587, 5.743, 19.1], [3.509, 7.442, 16.191], [4.548, 8.575, 19.707], [6.612, 8.672, 14.31], [4.956, 9.115, 14.726], [9.205, 1.262, 15.236], [9.78, 8.616, 15.561], [1.015, 6.372, 17.51], [2.014, 7.276, 12.334], [2.06, 2.739, 16.828], [8.978, 10.536, 18.565], [2.635, 3.597, 19.349]]}, "run_times": ["melt and quench of 2 cells with the learned potential PET-MAD, 64 runs (164 atoms): 3,128 to 5,920 s each on 4 vCPUs (AMD EPYC).", "r²SCAN relaxation, 128 runs (164 atoms): 128 to 1,549 s each on 16 vCPUs (AMD EPYC, Intel Xeon).", "HSE06 single point, 4 runs (164 atoms): 584 to 747 s each on 16 vCPUs (Intel Xeon)."]}